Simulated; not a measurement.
{"fragment": "Ru(dmpd)", "formula": "RuC7H11", "abbreviations": {"dmpd": "2,4-dimethylpentadienyl, C7H11"}, "face": "Ru(10-11)", "about": "Part of a network of reactions for the thermal atomic layer deposition of Ru on itself. The slab was cut from the crystal at rev-vdW-DF2's lattice (a = 2.711, c = 4.276 Å), and is 6.5 Å thick, with its lowest 50% of atoms held. In rev-vdW-DF2 its surface energy is 10% above that of the lowest face that was tried, (0001). In rev-vdW-DF2's tests of this slab with Cl, CO and an adatom, a finer k-mesh than the energies' moved an energy of adsorption by up to 0.02 eV (1.0%), a wider cell (where the site was the same) by 0.008 eV (0.4%), and more held layers by 0.09 eV (4.8%), where the percentages are of those energies' mean size.", "method": "Plane-wave PAW DFT. rev-vdW-DF2 made the structures and vibrations, from starts that learned potentials proposed, and r²SCAN+rVV10, optB88-vdW and RPBE are single points on those structures. optB88-vdW is close kin to rev-vdW-DF2, so their agreement shows little, and RPBE has no dispersion, so it binds large fragments too weakly. A star marks what is adsorbed. Each fragment is alone in its cell on a clean face, where a film that grows is crowded and rough. Energies are electronic, with no zero-point energy unless they say so. The slab is Ru56, with its lowest 28 atoms held, in a cell of 0.93 nm² by 25 Å, with a dipole correction. Its k-mesh is 2×2 shifted for structures and 3×3 for energies, which are extrapolated from a Gaussian smearing of 0.2 eV. Each energy had a search for lower electronic states. rev-vdW-DF2's also tested for a magnet, and the other methods have spin only where it found one. Free molecules and solids were relaxed in rev-vdW-DF2 too, in cells and meshes of their own, and each method has one cutoff for them and the slab. Atoms count as bonded within 1.22 times the sum of their covalent radii plus 0.1 Å, and hollows of different stacking aren't told apart. Wavenumbers are with the slab held still, so by the reduced mass the stretch of a bond to one of its atoms is too low, by up to about half where that atom is much the lighter.", "search": "The learned potential PET-MAD relaxed 112 starts, which were made by docking it at random sites. It then tried 96 changes to the lowest. Another learned potential relaxed 144 more starts. DFT relaxed 5 of the proposed structures.", "known_errors": ["Against 9 binding energies of H, O and small molecules on Ru, Rh and Ir, derived from measurements, the mean absolute error was 0.33 eV (29% of the mean size) in rev-vdW-DF2, 0.49 (43%) in r²SCAN+rVV10, 0.33 (29%) in optB88-vdW and 0.29 (25%) in RPBE. In rev-vdW-DF2, all of them were too strong. RPBE's error is mostly that of NH₃ and two alkanes, which it binds too weakly or not at all. In rev-vdW-DF2, 7 differences between them of over 0.2 eV (0.61 on average) were 25% off, and 100% had the right sign. So rev-vdW-DF2 missed our pass mark (0.2 eV and 25%, with differences under 50% off and 85% right in sign). Trends between faces are barely tested. No measured case had a halogen, a precursor or a large ligand, or was on Mo or a compound.", "In all 26 whole reactions that were checked against tabulated enthalpies (of metal halides, carbonyls and RuO₄), all four methods put the way from the gaseous precursor to the film too far uphill, by a mean 1.6 to 1.9 eV a molecule (47% to 57% of the mean size). Their spread doesn't show this error, and how it's shared among the steps is unknown.", "A random 75 early fragments were searched again, about three times as hard and from another seed. In rev-vdW-DF2 that found a state over 0.1 eV lower (3% of a mean formation energy) in 6 of them, by at most 0.8 eV. The larger ones among them had had about 50 to 65 starts on PET-MAD, where later ones have 112."], "first_starts_that_became_something_else_on_PET-MAD": {"Ru(CH3C(CH)CH2)(CH3CCH2)*": 3, "Ru(CH3C(CH2)CC(CH2)CH3)* + H*": 2, "RuH(CH3C(CH)CC(CH2)CH3)* + H*": 1, "RuH(CH3C(C)CH2)(CH3CCH2)*": 1, "others": 4}, "formation_energy_eV": {"reaction": "Ru(solid) + 7 CH4(g) → Ru(dmpd)* + 8.5 H2(g)", "rev-vdW-DF2": 4.61, "r²SCAN+rVV10": 4.99, "optB88-vdW": 4.62, "RPBE": 7.33, "range": "2.72 eV, 50% of their mean size (0.38 eV without RPBE)", "signs": "agree"}, "in_rev-vdW-DF2": {"bonded": "Ru to 5 Ru; C to 2 Ru; H to 1 Ru; C to 1 Ru (×3)", "bonds_to_the_slab_Å": {"Ru1–Ru(s)": [2.33, 2.35, 2.7, 2.72, 3.08], "C2–Ru(s)": [2.19, 2.34], "H4–Ru(s)": [2.0], "C5–Ru(s)": [2.19], "C10–Ru(s)": [2.25], "C12–Ru(s)": [2.42]}, "own_bonds_Å": {"C2–H4": 1.14, "C2–C5": 1.45, "C5–C6": 1.52, "C5–C10": 1.47, "C10–C12": 1.43, "Ru1–C13": 2.08, "C12–C13": 1.48, "C12–C16": 1.51}, "bader_charge_e": -0.39, "bader_charges_e": {"Ru1": 0.12, "C2": -0.24, "C5": -0.07, "C6": 0.03, "C10": -0.12, "C12": -0.06, "C13": -0.2, "C16": 0.01}, "work_function_eV": {"clean": 5.2, "with_it": 4.07}, "d_band_centre_of_the_bonded_atoms_when_clean_eV": -1.38, "largest_move_of_a_slab_atom_Å": 0.19, "wavenumbers_cm-1": "56 85 107 130 149 169 187 201 225 246 285 304 325 348 367 443 449 501 552 569 604 709 735 814 844 919 952 977 981 992 1001 1032 1052 1142 1225 1248 1300 1335 1340 1353 1386 1397 1410 1427 1444 1454 2473 2781 2907 2911 2928 2942 2992 2994 3016 3033 3038", "poses_and_their_eV_above_it_on_the_structures_mesh": [["Ru to 5 Ru; C to 2 Ru; H to 1 Ru; C to 1 Ru (×3)", 0.0], ["Ru to 4 Ru; C to 3 Ru; C to 1 Ru", 0.25], ["Ru to 4 Ru; C to 2 Ru; C to 1 Ru", 0.29], ["Ru to 4 Ru; C to 1 Ru (×3)", 0.35]], "structure_Å": "Ru1 0.00 0.00 1.38; C2 4.38 3.02 1.75; H3 4.46 4.03 2.18; H4 5.39 2.50 1.75; C5 3.27 2.20 2.21; C6 2.29 2.86 3.16; H7 2.50 2.53 4.20; H8 1.25 2.63 2.92; H9 2.40 3.95 3.11; C10 3.49 0.74 2.19; H11 4.56 0.46 2.20; C12 2.61 -0.31 2.57; C13 1.23 -0.14 3.06; H14 1.03 0.77 3.64; H15 0.86 -1.04 3.59; C16 3.22 -1.67 2.84; H17 4.25 -1.75 2.46; H18 3.23 -1.87 3.92; H19 2.60 -2.49 2.39; Ru(s) 0.66 1.54 -0.28; Ru(s) 0.65 -1.49 -0.29; Ru(s) 2.83 0.00 0.17; Ru(s) -1.93 1.40 0.07; Ru(s) -1.96 -1.33 0.08; Ru(s) 5.59 2.73 -0.23; Ru(s) 2.93 2.79 0.13"}, "run_times": ["a search for a fragment's poses with the learned potential PET-MAD (75 atoms): 625 s on 16 vCPUs (Intel Xeon).", "relaxations with a learned potential, and not DFT (75 atoms): 34 s on one shared H100.", "rev-vdW-DF2 relaxation of a slab, 6 runs (56 to 75 atoms): 27 to 394 s each on 16 vCPUs (AMD EPYC, Intel Xeon).", "rev-vdW-DF2 single point on a slab, with a search for lower electronic states, 3 runs (56 to 75 atoms): 19 to 759 s each on 16 vCPUs (AMD EPYC, Intel Xeon).", "r²SCAN+rVV10 single point on a slab, with a search for lower electronic states, 2 runs (56 to 75 atoms): 107 to 180 s each on 16 vCPUs (AMD EPYC).", "optB88-vdW single point on a slab, with a search for lower electronic states, 2 runs (56 to 75 atoms): 68 to 69 s each on 16 vCPUs (Intel Xeon).", "RPBE single point on a slab, with a search for lower electronic states, 2 runs (56 to 75 atoms): 29 to 48 s each on 16 vCPUs (AMD EPYC).", "rev-vdW-DF2 force constants of an adsorbate by finite differences in the DFT code, 4 runs (75 atoms): 296 to 567 s each on 16 vCPUs (AMD EPYC, Intel Xeon)."]}